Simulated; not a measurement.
{"formula": "Ag3Cu3P2S8", "space_group": "P1", "property": "point defect", "of": {"defect": "Sr on Ag's site", "site": ["Ag", "1a", 0, 0, 0]}, "method": {"name": "HSE06 supercell at one k-point, with the atoms held where r²SCAN left them after a search in PBEsol, and corrected for its size", "program": "VASP 6.6.1, with our DFT code for the band gap and the permittivities, and pydefect 0.10.1 for the correction", "known_error": "Twenty donors' levels were 0.13 eV from measured ones on average, but the eight deeper than 0.1 eV were 0.3 off and the worst 1.2."}, "notes": ["This Sr has its usual valence at a charge of +1, so at −1 the last electrons may be trapped on the host's atoms beside it. Only the nearest neighbours are listed, so longer bonds may be left out.", "The remaining notes are on the crystal's structure and ground state.", "r²SCAN puts Cu's and Ag's filled d levels too high, so such a compound's gap is typically 0.6 to 1.1 eV too narrow, and can close."], "caution": "Some of these results are doubtful; see the notes after them.", "values": {"host_band_gap_eV": 2.33, "stable_charges": null, "transition_levels": [{"charges": "+1/-1", "above_valence_band_eV": null, "below_conduction_band_eV": null}]}, "structure": {"cell": {"a": 6.261, "b": 6.365, "c": 7.705, "alpha": 89.59, "beta": 89.63, "gamma": 89.48}, "sites": [["Ag", "1a", 0, 0, 0], ["Ag", "1a", 0.0079, 0.474, 0.7398], ["Ag", "1a", 0.4834, 0.2983, 0.4914], ["Cu", "1a", 0.0023, 0.4863, 0.2464], ["Cu", "1a", 0.4877, 0.8577, 0.7512], ["Cu", "1a", 0.494, 0.8416, 0.2468], ["P", "1a", 0.4944, 0.3482, 0.0019], ["P", "1a", 0.9805, 0.974, 0.4919], ["S", "1a", 0.313, 0.9351, 0.4967], ["S", "1a", 0.3624, 0.5026, 0.2161], ["S", "1a", 0.4001, 0.0326, 1.0012], ["S", "1a", 0.4005, 0.5022, 0.7772], ["S", "1a", 0.821, 0.363, 0.0141], ["S", "1a", 0.8521, 0.8471, 0.7159], ["S", "1a", 0.859, 0.8161, 0.278], ["S", "1a", 0.8894, 0.2846, 0.4752]], "relaxed_in": "r²SCAN", "starting_structure": "a calculated one from the Materials Project"}, "ground_state": {"method": "r²SCAN", "program": "our DFT code", "energy_above_hull_meV_per_atom": 6, "magnetic_order": "none"}, "notes_on_the_results": {"notes": ["Charges from +1 to −1 were calculated, in a supercell of 64 atoms whose images lie 11.8 Å apart. There, at one mean-value k-point, away from Γ, VASP relaxed 14 defect structures with PBEsol, and then, with r²SCAN, the best at each charge that the defect held. A relaxation stops, often at its first step in the second functional, once it is predicted to gain under 4 meV more in the first or 8 meV in the second, and that gain is counted. One that runs out of steps may have up to 50 meV left. The size correction (after Kumagai and Oba) uses a static permittivity of 9.3 to 9.9 by axis. Of three sites it is on the one that is lowest at a charge of +1, by 0.01 and 0.49 eV in PBEsol. Its other charges were started only there, and on another site its levels may differ.", "VASP then ran HSE06 on four of the defect's structures and on the perfect cell, with the atoms held. Those are the states that were stable in r²SCAN or might become so, and the hybrid hasn't tested any other charge. The valence-band top is the perfect cell's highest level, moved by r²SCAN's step from its k-point to the true top, and the gap of 2.3 eV is HSE06's by our DFT code.", "As the Fermi level rises through the gap, the defect's charge seems to go from +1 to −1. (+1/−1) isn't settled: at a charge of 0, the study in r²SCAN, with self-interaction taken out, traps its electron, and the hybrid binds it less than that study does, and by under 0.6 eV if at all, on a structure from that study. Whatever that state's energy, the charges +1 and −1 cross 1.81 eV above the valence-band top and 0.52 eV below the conduction-band bottom, so the donor level is at least that deep. The charge of −1 may not be stable at all, since the state at a charge of 0 may lie lower.", "Counting from the valence-band top, the study from r²SCAN's energies, in the same gap, has (+1/−1) at 1.74 eV.", "At a charge of +1, it has 5 S at 2.84 to 3.33 Å and 1 Cu at 3.37 Å, where Ag had 4 S at 2.52 to 2.59 Å, and lies 0.7 Å off the site. At a charge of −1, it has 5 S at 2.89 to 3.21 Å, 1 P at 2.94 Å and 3 Cu at 3.44 to 3.47 Å, where Ag had 4 S at 2.52 to 2.59 Å and 1 Cu at 3.64 Å, and lies 1.0 Å off the site, and one S atom has moved 1.1 Å away from the defect's site.", "These further numbers aren't settled. A state at a charge of 0 isn't counted, since a carrier is bound less than in r²SCAN with its self-interaction taken out. If it is counted, then by HSE06's own states, at +1, 0 and −1, the metastable (+1/0) lies 0.27 eV below the conduction-band bottom."]}, "run_times": {"this_property": ["Our DFT code, r²SCAN single point (16 atoms, 36 k-points): 21 s on 4 vCPUs (AMD EPYC).", "Our DFT code, HSE06 single point with band energies (16 atoms, 54 k-points, bands at 4 k-points): 3.0 min on 32 vCPUs (AMD EPYC).", "Our DFT code, r²SCAN single point with band energies (16 atoms, 64 k-points, bands at 4 k-points): 13 s on 16 vCPUs (AMD EPYC).", "Our DFT code, r²SCAN DFPT Γ-point phonons, permittivity and Born charges with their ground state (16 atoms, 54 k-points, further k-points of its own for the field's response): 3.4 min on 16 vCPUs (AMD EPYC).", "pydefect, finite-size charge corrections, 22 runs: 2 to 3 s each on 4 vCPUs, summing to 47 s.", "Its runs, timed or not, include those on the perfect crystal, and the semilocal search for the defect's structures."]}}